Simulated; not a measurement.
{"formula": "C20H10F6", "space_group": "C2/c", "property": "Bader charges", "method": {"name": "r²SCAN+rVV10, with Bader's analysis of the density", "program": "our DFT code", "known_error": "In our tests on over 100 crystals, our DFT code's and VASP's mean charges of an element differed by 0.01 e in the median, and by about 0.3 e at most, in perchlorates, where our DFT code's match a calculation with all the electrons."}, "notes": ["Sites are numbered by element in the order of the structure's list, and are given only where an element's atoms differ by 0.05 e or more.", "A Bader charge is not an oxidation state: in a salt it's usually smaller, and in an alloy it also counts how the atoms share the space.", "Our own script averages the atoms' charges, and gives any maximum of the density on a bond between two like atoms of a non-metal or metalloid to those atoms.", "The remaining notes are on the crystal's structure and ground state.", "In a crystal of molecules, the gap in r²SCAN+rVV10 was typically 35 to 45% narrower than by G₀W₀ in our tests."], "structure": {"cell": {"a": 15.587, "b": 11.999, "c": 8.827, "beta": 118.56}, "sites": [["C", "4e", 0, 0.1027, 0.25], ["C", "4e", 0, 0.3332, 0.25], ["C", "8f", 0.039, 0.1603, 0.1612], ["C", "8f", 0.0388, 0.2758, 0.1605], ["C", "8f", 0.1373, 0.2278, 0.7865], ["C", "8f", 0.139, 0.3449, 0.7679], ["C", "8f", 0.1721, 0.1587, 0.705], ["C", "8f", 0.1756, 0.3907, 0.6686], ["C", "8f", 0.2118, 0.2026, 0.6022], ["C", "8f", 0.214, 0.3219, 0.584], ["C", "8f", 0.2477, 0.1341, 0.5174], ["H", "8f", 0.1076, 0.1933, 0.865], ["H", "8f", 0.1098, 0.3981, 0.8315], ["H", "8f", 0.1691, 0.069, 0.7163], ["H", "8f", 0.175, 0.4803, 0.6515], ["H", "8f", 0.2458, 0.0441, 0.531], ["F", "4e", 0, -0.0082, 0.25], ["F", "4e", 0, 0.4441, 0.25], ["F", "8f", 0.0772, 0.1045, 0.0773], ["F", "8f", 0.0759, 0.3312, 0.0746]], "relaxed_in": "r²SCAN+rVV10", "starting_structure": "a measured one from the Crystallography Open Database"}, "values": {"mean_charges_e": {"C": 0.17, "H": 0.06, "F": -0.67}, "charges_of_unlike_sites_e": {"C1": 0.65, "C2": 0.65, "C3": 0.65, "C4": 0.66, "C5": -0.03, "C6": -0.03, "C7": -0.05, "C8": -0.05, "C9": -0.02, "C10": -0.02, "C11": -0.05}, "mean_basin_volumes_Å3": {"C": 9.9, "H": 6.8, "F": 15.5}}, "ground_state": {"method": "r²SCAN+rVV10", "program": "our DFT code", "energy_above_hull_meV_per_atom": 294, "magnetic_order": "none"}, "notes_on_the_results": {"notes": ["The remaining notes are on the crystal's structure and ground state.", "Its volume ends 6% smaller than in the measured structure from which it began. The calculation leaves out thermal and zero-point expansion."]}, "run_times": {"this_property": ["Our DFT code, r²SCAN+rVV10 single point with Bader charges (72 atoms, 72 k-points): 60 s on 16 vCPUs (Intel Xeon)."]}}